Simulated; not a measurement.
{"material": "amorphous SiO₂/largely crystalline HfO₂ with an oxide layer of 75% Pm and 25% Lu", "family": "dipole layers between amorphous silica and largely crystalline hafnia", "design": {"dopant": "Pm", "codopant": "Lu", "share": 25}, "added_cations_1e14_per_cm2": {"Lu": 1.81, "Pm": 5.44}, "method": "Learned potentials made this structure. NEP89 quenched the two films, and PET-MAD relaxed them, and then, with every mass set to 25 u, melted the middle of the stack at 5000 K, held it at 3200 K for 4.5 ps, cooled it to 1400 K in 9 ps and then to 100 K, and relaxed it. r²SCAN in our DFT code at 500 eV (PAW, Γ point, dipole correction) then relaxed it for up to 12 steps, towards 0.12 eV/Å. Atoms tagged 0 stayed where the potentials put them, and those tagged 2 moved as one body. The undoped stacks' and crystalline oxides' values were calculated beforehand in our DFT code, with the same PAW files. A threshold shift is the vacuum step of a blank, which is the same stack with a layer of HfO₂, less this stack's. The learned potential is poor for open 4f shells, so it melted La in place of Pm, and only the DFT relaxation tells the two apart. There Pm is trivalent, with its 4f electrons held in the core, so their levels are left out of the gap.", "check_against_measurements": "This method missed its check: for six elements, differences between mean shifts were 0.32 V off, where 0.25 was allowed and predicting no change gives 0.44. That supports a large change's direction, and not its size. The other quantities are unchecked. No measured shift was compared for Lu. No measured shift was compared for Pm.", "limits": "There is no silicon channel, gate metal or fixed charge, and the layer was put at the interface by hand. The potentials have no explicit long-range electrostatics. PET-MAD's energies favour large dipoles more than r²SCAN's do, so it probably exaggerates differences between layers. The slab's free faces can set its gap. The melt's height is fixed by an assumed volume for each oxide, which the added thickness mostly repeats.", "note": "This is one small glass. Its step scatters from glass to glass by 0.6 to 1.2 V, depending on the layer, so only the mean of many is a prediction. A state's shares are as our DFT code divides it among the atoms, and another division would give other shares.", "caution": "Some of these results are doubtful; see the notes after them.", "zero_of_the_shifts": "The blank only adds HfO₂ to HfO₂, which should shift nothing, yet its vacuum step lies 0.26 ± 0.05 V from that of the stack with no layer, for an unknown cause. So the zero of these shifts is unsure by about that much, and those from the blank were mostly more negative than the measured ones.", "threshold_shift_of_all_cells_V": {"mean": -0.465, "standard_error": 0.071, "cells": 128, "mean_from_the_stack_with_no_layer": -0.201}, "r2SCAN": {"vacuum_step_hafnia_less_silica_eV": -0.577, "slab_gap_eV": 3.798, "highest_filled_state_shares": {"Si": 0.0, "O": 0.95, "Hf": 0.03, "Pm": 0.01, "Lu": 0.01}, "lowest_empty_state_shares": {"Si": 0.14, "O": 0.64, "Hf": 0.08, "Pm": 0.07, "Lu": 0.07}, "threshold_shift_V": -1.206, "largest_force_left_eV_per_angstrom": 0.1, "dopants": {"Lu": {"effective_coordination_number": 4.89, "oxygen_bond_angstrom": 2.194, "share_of_its_oxygens_on_Si": 0.44, "share_of_its_oxygens_on_Hf": 0.44}, "Pm": {"effective_coordination_number": 5.4, "oxygen_bond_angstrom": 2.376, "share_of_its_oxygens_on_Si": 0.48, "share_of_its_oxygens_on_Hf": 0.67}}, "Si_O_Si_bridges": 38, "oxygens_on_one_Si": 20, "O_O_bonds": 0}, "structure_from_the_learned_potentials": {"cell_angstrom": [10.5, 10.5, 30.0], "elements": "Si Si Si O O Si O Si O O O O O Si O Si O Si O O O Si O O Si O O O O O Si Si Si O Si Si O Si O O O O Si O Si O O O O O Si Si O O O Si Si O O O Si O O Si O O O O O O O O O O Hf O Hf Hf Hf O O Hf O O O O O O Hf Hf O Hf Hf O O Hf Hf O O Hf Hf Hf O O O Hf O Hf O Hf Hf O O O O O Hf O O Hf O O O O O O O O O O Hf O O O O O Hf O O Hf O O O Hf Pm Pm O O O O O Pm Pm O Pm O O O Lu Lu Pm O O O", "tags": "01111111100001010101110111110010001100111110011111000000000100001001011121112222112112211221212212122121211122121112112211112121121122212122222111111111111111111111", "positions_angstrom": [[6.223, 4.49, 6.735], [5.926, 4.634, 9.68], [9.183, 1.775, 10.97], [5.625, 2.178, 12.938], [9.986, 7.148, 15.899], [0.981, 5.766, 11.094], [0.91, 4.851, 9.764], [1.662, 3.957, 18.139], [0.268, 5.208, 12.402], [4.187, 0.811, 6.085], [7.568, 8.087, 6.186], [6.368, 3.982, 8.263], [7.666, 4.291, 5.987], [2.516, 5.546, 15.886], [9.73, 7.758, 7.668], [4.794, 2.458, 11.581], [4.166, 2.169, 8.279], [9.117, 1.571, 13.982], [9.373, 4.705, 7.922], [10.412, 0.707, 11.03], [3.862, 1.876, 14.88], [3.152, 0.47, 14.464], [4.89, 8.663, 6.54], [2.0, 2.788, 17.042], [5.274, 5.768, 15.2], [6.782, 5.963, 10.241], [4.777, 7.357, 10.896], [6.711, 9.031, 10.726], [3.679, 10.112, 8.378], [10.27, 10.38, 7.395], [7.255, 10.251, 9.674], [9.988, 9.17, 8.409], [6.169, 7.696, 6.995], [6.127, 0.39, 8.56], [6.262, 7.543, 10.173], [3.661, 6.346, 10.215], [9.416, 6.224, 5.638], [9.2, 7.764, 6.133], [9.53, 3.08, 10.055], [2.631, 5.906, 11.421], [6.303, 4.503, 15.171], [0.523, 7.272, 10.736], [1.716, 8.232, 10.105], [8.571, 9.499, 9.086], [10.389, 3.931, 8.934], [2.312, 7.126, 15.52], [7.81, 1.03, 10.511], [5.802, 3.492, 10.78], [2.766, 7.297, 9.282], [5.727, 7.047, 16.099], [9.216, 4.729, 6.291], [3.746, 9.859, 6.758], [6.428, 7.874, 8.619], [5.076, 3.48, 6.13], [2.205, 9.547, 6.218], [0.645, 10.102, 6.062], [0.906, 2.618, 6.392], [0.977, 9.071, 9.029], [0.717, 1.18, 5.59], [4.406, 5.211, 9.406], [3.995, 2.358, 6.659], [5.842, 6.102, 6.697], [2.51, 2.918, 6.266], [4.596, 0.791, 9.041], [4.61, 1.09, 10.629], [0.59, 2.769, 8.012], [10.373, 3.712, 5.716], [2.288, 9.145, 11.283], [10.183, 8.895, 5.367], [4.042, 5.097, 16.163], [9.034, 2.334, 12.508], [1.54, 5.31, 17.176], [9.914, 4.595, 22.811], [6.732, 1.464, 18.868], [6.897, 2.265, 20.62], [9.611, 1.096, 18.813], [1.165, 0.46, 23.104], [6.414, 8.368, 24.201], [2.91, 3.122, 24.203], [6.414, 9.842, 22.812], [1.345, 3.042, 20.962], [10.268, 2.001, 20.499], [6.413, 1.87, 22.618], [1.054, 8.288, 13.379], [6.048, 6.707, 18.689], [4.662, 1.825, 24.576], [1.163, 1.83, 24.576], [4.745, 8.595, 19.913], [7.888, 10.335, 18.811], [9.913, 3.124, 24.204], [2.915, 9.845, 22.818], [9.262, 5.119, 19.533], [6.41, 3.12, 24.203], [6.572, 9.236, 17.655], [1.163, 7.078, 24.577], [9.916, 8.372, 24.205], [3.027, 10.016, 19.747], [2.914, 1.872, 22.618], [10.03, 6.902, 18.777], [4.663, 0.458, 23.103], [4.661, 5.706, 23.097], [4.884, 8.213, 17.817], [6.416, 7.118, 22.614], [4.719, 6.016, 20.993], [8.159, 1.825, 24.575], [2.887, 6.625, 20.341], [7.956, 4.996, 18.13], [3.25, 2.606, 20.65], [8.164, 7.075, 24.57], [1.162, 5.711, 23.101], [6.363, 7.4, 20.547], [1.159, 4.272, 24.63], [8.572, 3.336, 20.478], [1.012, 0.342, 20.961], [3.091, 7.157, 18.334], [4.662, 4.266, 24.624], [0.669, 10.018, 12.49], [9.626, 0.03, 13.691], [9.919, 1.874, 22.62], [2.914, 8.37, 24.203], [2.939, 4.281, 19.132], [7.861, 8.676, 20.007], [10.344, 2.252, 14.788], [8.028, 6.039, 20.901], [8.162, 4.268, 24.626], [5.183, 3.333, 20.311], [9.916, 9.845, 22.817], [5.239, 2.471, 16.844], [2.823, 1.509, 19.034], [6.412, 4.592, 22.811], [3.552, 1.424, 17.104], [2.1, 8.43, 20.55], [4.665, 7.073, 24.57], [2.912, 7.122, 22.616], [9.924, 7.124, 22.617], [1.135, 5.939, 20.94], [8.162, 5.707, 23.099], [7.725, 1.692, 14.817], [2.91, 4.594, 22.815], [8.163, 0.456, 23.104], [4.665, 9.515, 24.628], [8.162, 9.517, 24.629], [1.166, 9.52, 24.633], [5.932, 2.549, 14.851], [1.476, 3.14, 13.154], [5.601, 4.409, 18.262], [9.118, 9.499, 17.392], [3.335, 3.035, 11.906], [1.823, 4.862, 14.606], [0.194, 3.746, 18.796], [4.288, 0.712, 20.964], [8.098, 7.362, 17.147], [0.146, 0.649, 16.861], [8.205, 0.669, 20.985], [10.321, 8.508, 20.595], [2.338, 0.215, 15.853], [3.98, 10.059, 17.864], [4.194, 9.827, 14.126], [0.431, 6.547, 14.228], [1.085, 7.666, 17.428], [3.531, 7.949, 13.18], [4.716, 6.152, 13.775], [2.032, 0.7, 13.282], [1.313, 9.571, 18.322]]}, "structure_after_r2SCAN": {"cell_angstrom": [10.5, 10.5, 30.0], "elements": "Si Si Si O O Si O Si O O O O O Si O Si O Si O O O Si O O Si O O O O O Si Si Si O Si Si O Si O O O O Si O Si O O O O O Si Si O O O Si Si O O O Si O O Si O O O O O O O O O O Hf O Hf Hf Hf O O Hf O O O O O O Hf Hf O Hf Hf O O Hf Hf O O Hf Hf Hf O O O Hf O Hf O Hf Hf O O O O O Hf O O Hf O O O O O O O O O O Hf O O O O O Hf O O Hf O O O Hf Pm Pm O O O O O Pm Pm O Pm O O O Lu Lu Pm O O O", "tags": "01111111100001010101110111110010001100111110011111000000000100001001011121112222112112211221212212122121211122121112112211112121121122212122222111111111111111111111", "positions_angstrom": [[6.223, 4.49, 6.735], [5.918, 4.647, 9.673], [9.302, 1.714, 10.992], [5.688, 2.18, 12.893], [10.223, 6.94, 15.992], [1.049, 5.707, 11.099], [0.934, 4.849, 9.732], [2.024, 3.778, 18.144], [0.417, 5.082, 12.416], [4.187, 0.811, 6.085], [7.568, 8.087, 6.186], [6.368, 3.982, 8.263], [7.666, 4.291, 5.987], [2.792, 5.388, 15.843], [9.73, 7.758, 7.668], [4.769, 2.453, 11.598], [4.166, 2.169, 8.279], [9.25, 1.397, 14.009], [9.373, 4.705, 7.922], [10.507, 0.619, 11.022], [4.11, 1.651, 14.903], [3.283, 0.327, 14.435], [4.89, 8.663, 6.54], [2.254, 2.55, 17.082], [5.597, 5.711, 15.175], [6.787, 5.968, 10.243], [4.778, 7.375, 10.865], [6.742, 9.033, 10.726], [3.679, 10.112, 8.378], [10.27, 10.38, 7.395], [7.273, 10.271, 9.692], [9.988, 9.17, 8.409], [6.169, 7.696, 6.995], [6.127, 0.39, 8.56], [6.279, 7.552, 10.175], [3.681, 6.372, 10.151], [9.416, 6.224, 5.638], [9.2, 7.764, 6.133], [9.594, 3.048, 10.083], [2.696, 5.909, 11.38], [6.544, 4.393, 15.034], [0.554, 7.213, 10.746], [1.718, 8.197, 10.084], [8.571, 9.499, 9.086], [10.389, 3.931, 8.934], [2.527, 6.958, 15.459], [7.883, 1.024, 10.538], [5.719, 3.518, 10.764], [2.758, 7.288, 9.219], [6.167, 6.86, 16.171], [9.216, 4.729, 6.291], [3.746, 9.859, 6.758], [6.428, 7.874, 8.619], [5.076, 3.48, 6.13], [2.205, 9.547, 6.218], [0.645, 10.102, 6.062], [0.906, 2.618, 6.392], [0.977, 9.071, 9.029], [0.717, 1.18, 5.59], [4.428, 5.256, 9.325], [3.995, 2.358, 6.659], [5.842, 6.102, 6.697], [2.51, 2.918, 6.266], [4.596, 0.791, 9.041], [4.6, 1.094, 10.625], [0.59, 2.769, 8.012], [10.373, 3.712, 5.716], [2.346, 9.06, 11.268], [10.183, 8.895, 5.367], [4.344, 5.024, 16.109], [9.259, 2.251, 12.558], [1.895, 5.132, 17.18], [10.328, 4.399, 22.822], [7.158, 1.282, 18.862], [7.292, 2.079, 20.615], [10.02, 0.978, 18.818], [1.579, 0.264, 23.115], [6.828, 8.172, 24.212], [3.324, 2.925, 24.215], [6.828, 9.646, 22.823], [1.784, 2.847, 20.964], [10.698, 1.822, 20.522], [6.827, 1.673, 22.63], [1.205, 8.197, 13.418], [6.405, 6.509, 18.728], [5.076, 1.629, 24.588], [1.578, 1.634, 24.588], [5.087, 8.395, 19.953], [8.327, 10.168, 18.855], [10.327, 2.927, 24.215], [3.329, 9.649, 22.829], [9.571, 4.9, 19.512], [6.824, 2.924, 24.214], [6.959, 9.042, 17.76], [1.578, 6.882, 24.588], [10.331, 8.176, 24.216], [3.357, 9.835, 19.747], [3.328, 1.676, 22.629], [10.353, 6.734, 18.837], [5.077, 0.262, 23.114], [5.075, 5.51, 23.108], [5.255, 8.04, 17.863], [6.831, 6.922, 22.626], [5.115, 5.832, 21.011], [8.573, 1.629, 24.586], [3.292, 6.495, 20.365], [8.24, 4.801, 18.144], [3.688, 2.419, 20.646], [8.578, 6.879, 24.581], [1.577, 5.515, 23.112], [6.758, 7.205, 20.571], [1.574, 4.076, 24.641], [8.97, 3.144, 20.521], [1.402, 0.139, 20.967], [3.433, 7.022, 18.34], [5.076, 4.07, 24.636], [0.795, 9.928, 12.504], [9.702, -0.133, 13.641], [10.334, 1.678, 22.631], [3.328, 8.174, 24.214], [3.356, 4.069, 19.077], [8.305, 8.448, 19.996], [10.475, 2.014, 14.871], [8.425, 5.857, 20.921], [8.576, 4.071, 24.637], [5.616, 3.176, 20.246], [10.33, 9.648, 22.828], [5.478, 2.389, 16.841], [3.221, 1.328, 19.047], [6.827, 4.396, 22.822], [3.856, 1.222, 17.103], [2.426, 8.263, 20.557], [5.079, 6.877, 24.581], [3.326, 6.926, 22.628], [10.338, 6.928, 22.629], [1.548, 5.794, 20.956], [8.576, 5.511, 23.11], [7.824, 1.528, 14.758], [3.324, 4.398, 22.826], [8.577, 0.26, 23.115], [5.08, 9.319, 24.639], [8.576, 9.32, 24.64], [1.58, 9.324, 24.645], [6.088, 2.459, 14.806], [1.458, 3.024, 13.224], [5.9, 4.247, 18.247], [9.513, 9.333, 17.381], [3.303, 2.983, 11.978], [2.044, 4.67, 14.602], [0.576, 3.621, 18.849], [4.698, 0.54, 20.964], [8.42, 7.232, 17.317], [0.488, 0.477, 16.904], [8.594, 0.467, 20.985], [10.69, 8.174, 20.703], [2.563, 0.027, 15.862], [4.347, 9.874, 17.84], [4.224, 9.661, 13.927], [0.609, 6.431, 14.285], [1.376, 7.528, 17.473], [3.577, 7.776, 13.137], [5.008, 6.248, 13.809], [2.09, 0.672, 13.338], [1.697, 9.446, 18.313]]}, "notes_on_the_results": {"known_limit": "Where our DFT code holds a lanthanide's 4f shell in the core, it uses pslibrary's PAW files with an added f projector. That projector was set by agreement with VASP, so a repeat in VASP isn't wholly independent. "}, "run_times": ["melt and quench of 2 cells with the learned potential PET-MAD, 64 runs (164 atoms): 3,929 to 6,379 s each on 4 vCPUs (AMD EPYC).", "r²SCAN relaxation in our DFT code, 128 runs (164 atoms): 197 to 1,053 s each on 16 vCPUs (AMD EPYC, Intel Xeon).", "HSE06 single point in our DFT code, 4 runs (164 atoms): 778 to 956 s each on 16 vCPUs (AMD EPYC, Intel Xeon)."]}